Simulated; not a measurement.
{"material": "amorphous Ge₀.₈Sc₀.₂O₁.₉ on 4H-SiC", "family": "amorphous insulators on GaN and silicon carbide", "design": {"channel": "4H-SiC", "host": "Ge", "guest": "Sc", "share": 0.2, "nitrogen": 0}, "what": "one cell of amorphous Ge₀.₈Sc₀.₂O₁.₉", "formula": "Sc8Ge32O76", "method": "Quenched from the melt with the learned potential PET-MAD, which also gave the vibrations, and relaxed with its cell in r²SCAN (our DFT code). The gap with vibrations is from one snapshot, so its difference from the gap at rest is noisy. A gap is at Γ. It passes over one filled level for every 20 anions, and up to as many empty ones that are spread over fewer than ten atoms. The optical permittivity is from r²SCAN in VASP.", "check_against_measurements": {"summary": "Barriers for holes were compared with 18 photoemission values from three groups, mostly of simple oxides on GaN. A change of insulator within one group's values was 0.63 eV off, against 1.03 eV for predicting no change, but among the metal oxides alone it was hardly better than predicting no change. Barriers for electrons failed the same check (1.6 eV off, no better than no change), and oxynitrides, the interface's own dipole and the other properties are unchecked.", "properties": {"barrier for holes": {"bar": "missed, with an error in a change of 0.63 eV, where 0.5 was allowed and predicting no change gives 1.03", "least_change_taken_as_resolved": "0.65 eV"}}, "failed": {"barrier for electrons": "an error in a change of 1.63 eV, against a bar of 0.50 and 1.60 for predicting no change"}}, "known_limit": "Against 12 measured cases on GaN and SiC, ten of this method's conduction edges were within about 0.8 eV, as often high as low. MgO's was about 3 eV too low, and that of an oxide of Al and Ti 1.5 eV too high. So a change in the barrier for electrons between insulators was no better than predicting none.", "caveats": ["By our own rule, a cell is partly crystallised if its cations' strongest Bragg peak is over half a perfect crystal's. Glassy ones have 0.15 to 0.4 of it, and some lie between.", "The hybrid's gaps of these glasses can miss those of real films by about 2 eV either way. Silica's is 9.9 eV against a measured 8.9 (Afanas'ev and Stesmans, 2000), and MgO's barriers on GaN are 2.3 eV for holes and 0.1 for electrons, against a measured 1.2 and 2.8 (Supardan and colleagues, 2019)."], "quench_ps": 14.1, "partly_crystallised": false, "density_g_cm3": 3.504, "optical_permittivity_zz": 2.791, "gap_ev": {"r2scan": 3.623, "hse06": 4.817, "dielectric_dependent_pbe0": 6.721, "dielectric_dependent_pbe0_with_vibrations": 6.422}, "cations": {"Ge": {"anions_around": 4.25, "median_bond_angstrom": 1.767}, "Sc": {"anions_around": 5.375, "median_bond_angstrom": 2.123}}, "largest_force_left_ev_angstrom": 0.03, "structure_from_learned_potential": {"lattice_angstrom": [[12.334, 0.0, 0.0], [0.0, 12.334, 0.0], [0.0, 0.0, 12.334]], "sites_fractional": [["O", 0.4159, 0.2159, 0.8641], ["O", 0.2876, 0.448, 0.5115], ["O", 0.3743, 0.7568, 0.0891], ["O", 0.7169, 0.9067, 0.4596], ["Ge", 0.1013, 0.8827, 0.2383], ["O", 0.2013, 0.8528, 0.9576], ["O", 0.6576, 0.3338, 0.2749], ["Ge", 0.9334, 0.1793, 0.1623], ["Sc", 0.0266, 0.8659, 0.895], ["Ge", 0.6231, 0.5522, 0.6085], ["O", 0.1523, 0.0313, 0.536], ["Ge", 0.4002, 0.0811, 0.8138], ["Ge", 0.2045, 0.5075, 0.0757], ["O", 0.7664, 0.9128, 0.0232], ["Ge", 0.7, 0.7813, 0.5256], ["O", 0.1362, 0.7817, 0.5921], ["Ge", 0.4086, 0.5251, 0.2482], ["Sc", 0.4886, 0.1761, 0.5789], ["Ge", 0.2768, 0.343, 0.6053], ["Ge", 0.9238, 0.6295, 0.4446], ["O", 0.1967, 0.6313, 0.99], ["O", 0.1534, 0.7559, 0.1761], ["O", 0.2599, 0.0498, 0.8228], ["O", 0.6717, 0.6409, 0.5111], ["Ge", 0.2403, 0.7513, 0.0515], ["Ge", 0.0753, 0.6765, 0.6607], ["O", 0.2636, 0.1041, 0.2917], ["O", 0.6122, 0.6091, 0.7398], ["O", 0.1766, 0.2393, 0.108], ["O", 0.6455, 0.9944, 0.8659], ["O", 0.5359, 0.2893, 0.6787], ["Ge", 0.5404, 0.2924, 0.2026], ["O", 0.9807, 0.7482, 0.7494], ["O", 0.5918, 0.7581, 0.1729], ["O", 0.5461, 0.5965, 0.9671], ["O", 0.0771, 0.0188, 0.9444], ["Sc", 0.005, 0.1156, 0.8295], ["Ge", 0.718, 0.2397, 0.3633], ["O", 0.4695, 0.0441, 0.4558], ["O", 0.5508, 0.8103, 0.5325], ["O", 0.5498, 0.7972, 0.9573], ["O", 0.7011, 0.1034, 0.3133], ["O", 0.8448, 0.7484, 0.4521], ["O", 0.8814, 0.0607, 0.1142], ["O", 0.3545, 0.8751, 0.4298], ["Ge", 0.5093, 0.5777, 0.8294], ["O", 0.433, 0.9848, 0.9134], ["O", 0.4562, 0.0634, 0.6886], ["O", 0.8574, 0.5034, 0.4329], ["O", 0.9578, 0.278, 0.0671], ["O", 0.9656, 0.8451, 0.0371], ["O", 0.8631, 0.8924, 0.8263], ["Sc", 0.2603, 0.0162, 0.4207], ["Ge", 0.0411, 0.0076, 0.6142], ["O", 0.2788, 0.5536, 0.1978], ["O", 0.1601, 0.8894, 0.3645], ["Sc", 0.2506, 0.5231, 0.8403], ["O", 0.088, 0.5291, 0.1652], ["O", 0.9283, 0.9181, 0.5832], ["O", 0.2916, 0.0672, 0.0534], ["O", 0.1237, 0.4281, 0.9828], ["Ge", 0.4523, 0.325, 0.7816], ["Ge", 0.2196, 0.003, 0.9509], ["O", 0.1339, 0.9837, 0.1482], ["Ge", 0.0895, 0.2925, 0.0074], ["O", 0.0457, 0.1517, 0.2514], ["O", 0.0427, 0.2628, 0.4529], ["O", 0.992, 0.6542, 0.3221], ["O", 0.145, 0.5904, 0.7452], ["O", 0.3769, 0.6129, 0.8096], ["O", 0.3377, 0.2269, 0.5585], ["O", 0.3271, 0.3893, 0.7368], ["O", 0.4414, 0.566, 0.376], ["O", 0.3418, 0.6717, 0.5548], ["Ge", 0.1207, 0.6206, 0.267], ["Ge", 0.4921, 0.8986, 0.4445], ["Ge", 0.5598, 0.0962, 0.3479], ["Ge", 0.8801, 0.8376, 0.6945], ["O", 0.1433, 0.3266, 0.6472], ["O", 0.9955, 0.1466, 0.6538], ["Ge", 0.9697, 0.1738, 0.3731], ["Sc", 0.2388, 0.7597, 0.4724], ["O", 0.4901, 0.1659, 0.2447], ["Ge", 0.8246, 0.4089, 0.5339], ["O", 0.7546, 0.7877, 0.6596], ["Ge", 0.5106, 0.7063, 0.0647], ["O", 0.4296, 0.3873, 0.2157], ["O", 0.7162, 0.4461, 0.6149], ["O", 0.3236, 0.4634, 0.9988], ["Ge", 0.2071, 0.1099, 0.1645], ["Sc", 0.8585, 0.9115, 0.3938], ["O", 0.5924, 0.2068, 0.445], ["Ge", 0.8746, 0.9157, 0.1236], ["O", 0.4954, 0.5758, 0.147], ["O", 0.2025, 0.6384, 0.3764], ["O", 0.5084, 0.4309, 0.8602], ["O", 0.9596, 0.8851, 0.25], ["O", 0.8012, 0.283, 0.4697], ["O", 0.0864, 0.2391, 0.8799], ["O", 0.4956, 0.4972, 0.583], ["Ge", 0.6295, 0.8924, 0.1927], ["O", 0.0518, 0.9698, 0.7502], ["O", 0.5612, 0.3132, 0.0668], ["O", 0.5718, 0.9809, 0.0984], ["Ge", 0.0257, 0.2748, 0.5938], ["Ge", 0.5557, 0.9378, 0.9622], ["Ge", 0.7816, 0.9873, 0.9029], ["O", 0.8545, 0.1032, 0.8817], ["O", 0.9941, 0.6057, 0.5663], ["O", 0.9291, 0.0557, 0.431], ["Sc", 0.4815, 0.4462, 0.032], ["O", 0.926, 0.3691, 0.6253], ["O", 0.5516, 0.94, 0.3109], ["O", 0.8655, 0.2322, 0.2833], ["O", 0.7679, 0.8944, 0.2304], ["Ge", 0.3866, 0.5507, 0.5082]]}, "structure_after_r2scan": {"lattice_angstrom": [[12.442, 0.23, 0.228], [0.23, 12.006, 0.243], [0.228, 0.243, 12.387]], "sites_fractional": [["O", 0.4132, 0.2103, 0.8673], ["O", 0.3037, 0.4477, 0.5032], ["O", 0.3762, 0.7595, 0.0825], ["O", 0.7087, 0.9238, 0.4751], ["Ge", 0.0939, 0.8828, 0.2376], ["O", 0.1973, 0.8544, 0.9582], ["O", 0.66, 0.3309, 0.2855], ["Ge", 0.9299, 0.187, 0.1556], ["Sc", 0.0232, 0.8662, 0.8949], ["Ge", 0.6276, 0.5482, 0.6045], ["O", 0.1532, 0.0258, 0.5327], ["Ge", 0.3966, 0.0737, 0.8198], ["Ge", 0.2048, 0.5016, 0.0795], ["O", 0.7649, 0.927, 0.0247], ["Ge", 0.7077, 0.7849, 0.5285], ["O", 0.1288, 0.7851, 0.5909], ["Ge", 0.4067, 0.524, 0.2524], ["Sc", 0.4972, 0.163, 0.585], ["Ge", 0.285, 0.3413, 0.6002], ["Ge", 0.9222, 0.6402, 0.4412], ["O", 0.2019, 0.6312, 0.9944], ["O", 0.1543, 0.7536, 0.1784], ["O", 0.2575, 0.0487, 0.8226], ["O", 0.7003, 0.6371, 0.5198], ["Ge", 0.2429, 0.7513, 0.053], ["Ge", 0.0651, 0.6772, 0.6596], ["O", 0.2575, 0.1123, 0.2807], ["O", 0.5999, 0.607, 0.7312], ["O", 0.1673, 0.2556, 0.1005], ["O", 0.6417, 0.0098, 0.8711], ["O", 0.5358, 0.2844, 0.6757], ["Ge", 0.5391, 0.2915, 0.2282], ["O", 0.9754, 0.7478, 0.7554], ["O", 0.5847, 0.7437, 0.1749], ["O", 0.5332, 0.5929, 0.9572], ["O", 0.066, 0.0262, 0.9451], ["Sc", 0.0039, 0.1263, 0.8239], ["Ge", 0.7296, 0.2354, 0.37], ["O", 0.4878, 0.0299, 0.4698], ["O", 0.5559, 0.7874, 0.5259], ["O", 0.5681, 0.7938, 0.9616], ["O", 0.726, 0.0901, 0.3243], ["O", 0.8415, 0.7653, 0.4435], ["O", 0.8725, 0.0693, 0.1175], ["O", 0.3538, 0.8747, 0.4266], ["Ge", 0.4966, 0.5765, 0.8225], ["O", 0.4295, 0.9746, 0.9216], ["O", 0.4613, 0.0518, 0.6988], ["O", 0.8666, 0.5079, 0.4282], ["O", 0.9515, 0.2887, 0.0563], ["O", 0.9625, 0.8441, 0.0395], ["O", 0.8583, 0.8999, 0.8299], ["Sc", 0.2523, 0.0153, 0.4081], ["Ge", 0.0455, 0.0, 0.6179], ["O", 0.2794, 0.5579, 0.1983], ["O", 0.1582, 0.8891, 0.3583], ["Sc", 0.2382, 0.5182, 0.8389], ["O", 0.0941, 0.5175, 0.1767], ["O", 0.9268, 0.9266, 0.5946], ["O", 0.2779, 0.0796, 0.0425], ["O", 0.1226, 0.4436, 0.9739], ["Ge", 0.449, 0.3191, 0.778], ["Ge", 0.2072, 0.0073, 0.9516], ["O", 0.1363, 0.9831, 0.1443], ["Ge", 0.0837, 0.3051, 0.9961], ["O", 0.0442, 0.1541, 0.239], ["O", 0.0531, 0.2637, 0.4401], ["O", 0.9996, 0.6627, 0.3216], ["O", 0.137, 0.5832, 0.7401], ["O", 0.3637, 0.6102, 0.8084], ["O", 0.3479, 0.2196, 0.5614], ["O", 0.3242, 0.3867, 0.7325], ["O", 0.4351, 0.5935, 0.366], ["O", 0.3394, 0.6733, 0.5578], ["Ge", 0.1295, 0.6157, 0.2707], ["Ge", 0.4895, 0.8842, 0.4472], ["Ge", 0.5843, 0.0778, 0.3654], ["Ge", 0.8731, 0.8415, 0.7015], ["O", 0.1491, 0.3273, 0.6324], ["O", 0.0022, 0.1473, 0.6484], ["Ge", 0.9736, 0.1819, 0.3664], ["Sc", 0.234, 0.7585, 0.4709], ["O", 0.5094, 0.1544, 0.2685], ["Ge", 0.8307, 0.41, 0.5305], ["O", 0.7536, 0.7907, 0.6639], ["Ge", 0.5111, 0.699, 0.0621], ["O", 0.4273, 0.3794, 0.2682], ["O", 0.7187, 0.4341, 0.6148], ["O", 0.3216, 0.4449, 0.0113], ["Ge", 0.1959, 0.1187, 0.1588], ["Sc", 0.8353, 0.9402, 0.3783], ["O", 0.614, 0.1905, 0.4575], ["Ge", 0.8697, 0.9189, 0.1222], ["O", 0.4921, 0.5603, 0.1407], ["O", 0.2, 0.6318, 0.3845], ["O", 0.502, 0.4247, 0.854], ["O", 0.9535, 0.895, 0.2489], ["O", 0.8154, 0.2811, 0.4676], ["O", 0.0843, 0.2512, 0.8707], ["O", 0.5076, 0.4973, 0.5635], ["Ge", 0.6242, 0.8791, 0.1907], ["O", 0.0585, 0.9697, 0.7558], ["O", 0.5536, 0.3103, 0.0906], ["O", 0.563, 0.9757, 0.1018], ["Ge", 0.0361, 0.275, 0.5815], ["Ge", 0.5565, 0.9382, 0.9655], ["Ge", 0.7775, 0.0028, 0.902], ["O", 0.8521, 0.1176, 0.8745], ["O", 0.9802, 0.6176, 0.5685], ["O", 0.932, 0.0597, 0.4239], ["Sc", 0.4797, 0.4361, 0.0233], ["O", 0.9346, 0.3711, 0.6167], ["O", 0.5606, 0.9272, 0.3167], ["O", 0.8679, 0.2431, 0.2786], ["O", 0.7611, 0.8839, 0.2258], ["Ge", 0.3938, 0.5569, 0.5013]]}, "run_times": ["r²SCAN and HSE06 on the channel's crystal in our DFT code (8 atoms): 8 s on 16 vCPUs (Intel Xeon).", "melt, quench and vibrations of the glass with PET-MAD, 6 runs (116 atoms): 2,376 to 3,223 s each on 4 vCPUs (AMD EPYC).", "r²SCAN relaxation of the glass in our DFT code, 6 runs (116 atoms): 226 to 711 s each on 16 vCPUs (AMD EPYC, Intel Xeon).", "levels of the glass in our DFT code, once with HSE06 and twice with dielectric-dependent PBE0, 6 runs (116 atoms): 438 to 780 s each on 16 vCPUs (AMD EPYC).", "melt and quench of the insulator on the channel with PET-MAD, 10 runs (296 atoms): 1,007 to 4,465 s each on 16 vCPUs (AMD EPYC, Intel Xeon).", "r²SCAN relaxation of the stack in our DFT code, 10 runs (392 atoms): 260 to 508 s each on 16 vCPUs (AMD EPYC, Intel Xeon)."]}